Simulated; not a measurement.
{"material": "perovskite BaTiO₃ with 4 Sr for Ba and 4 Hf for Ti in 8 formula units, with its cations in a quasi-random order, stress-free", "wanted": "its permittivity, soft modes and gap, as a capacitor's dielectric", "series": ["perovskite BaTiO₃ with 4 Sr for Ba and 4 M for Ti in 8 formula units, with its cations in a quasi-random order, stress-free: M changes", "perovskite BaTiO₃ with 4 Sr for Ba in 8 formula units, made neutral, with its cations in a quasi-random order, stress-free: what makes it neutral changes", "perovskite BaTiO₃ with n times 1 Sr for Ba and 1 Hf for Ti, with its cations in a quasi-random order, stress-free: the share changes", "perovskite BaTiO₃ with 4 M for Ba and 4 Hf for Ti in 8 formula units, with its cations in a quasi-random order, stress-free: M changes", "perovskite ATiO₃ with 4 Sr for A and 4 Hf for Ti in 8 formula units, with its cations in a quasi-random order, stress-free: A changes"], "method": "Plane-wave PAW DFT in VASP 6.6.1 (a patched build, r10), at 0 K and without spin, in a neutral periodic cell, Ba₄Sr₄Ti₄Hf₄O₂₄. It has a cutoff of 600 eV, mostly the GW potentials, a correction for Pulay stress, and 8 k-points, moved a quarter of a step off Γ. Its cations' order is the one in that cell whose pair correlations are nearest to a random alloy's. The learned potential PET-MAD searched for distortions from 34 shaken starts, and PBEsol relaxed its lowest 3 minima and went on from the lowest. As the cell repeats, its added Sr and Hf atoms form an endless network of sites under 4 Å apart. Each functional relaxed the atoms and the lattice itself, and went on downhill wherever a vibration at Γ was unstable, alone or with a strain, whose stiffness was taken from the learned potential. So only distortions with this cell's period were tried. Force constants are by central differences: along all 117 directions in PBEsol, and along the soft and polar ones (23 in r²SCAN+rVV10 and 21 in the LDA) in the others, with PBEsol's between the rest. Optical permittivities and Born charges are by perturbation theory, which VASP doesn't have for meta-GGAs. So each permittivity that is labelled r²SCAN+rVV10 has that functional's structure and forces, but PBEsol's optical part and Born charges on that structure. For fields of 1 MV/cm, the atoms are relaxed at fixed strain under the field's forces on their zero-field Born charges, with the symmetry that the field leaves. Gaps are on a finer mesh through Γ. A hybrid's is for the r²SCAN+rVV10 structure, as PBEsol's gap there plus the hybrid's change from it on a coarse mesh. The dielectric-dependent hybrid is PBE0 with its share of exact exchange set to 1 over PBEsol's mean optical permittivity there.", "definitions": "Permittivities are relative and at fixed strain, for one domain with classical ions at 0 K, and have no part from moving walls, hopping defects or carriers. a, b and c are the conventional axes of the ideal perovskite structure, as this cell deforms them. Where it shears them, values along a, b and c are along the three perpendicular directions that lie nearest to them. A mean is a third of the trace. A numerical range is for every force constant being 0.1 eV/Å² stiffer or softer, and a permittivity is given as over a value where a direction that carries a dipole is too flat to resolve. The permittivity between two fields is the change in electric displacement over the change in field, each applied to the relaxed cell. An axis's soft mode is the lowest transverse vibration that gives at least a tenth of the ions' permittivity along it, or else the one that gives most. Where several give about a tenth, a slight change in the forces can change which that is. A negative frequency is an imaginary one. A polar distortion is one that allows a polarisation which the ions on their ideal sites wouldn't, and may be only a dopant's off-centring. Shifts are from the nearest ideal sites, less the anions' mean shift. Their polarisation has no part from the electrons, and includes that of the atoms that move around a dopant or vacancy, which isn't ferroelectricity. Space groups hold within 0.012 Å, and coordinations are Hoppe's effective ones. A cell's framework is the bonds of the cations on Ti's sites, up to 1.3 times each one's mean length. The cell counts as its phase while it keeps most of the ideal framework's bonds, gains few others, and keeps roughly its shape, so it may be tilted, distorted, or rebuilt around a dopant.", "known_errors": ["Against measurements, where the first method is judged by marks that were set beforehand. In these checks alone, a cell with any polar distortion counts as having a 1/ε of 0, since none of the measured crystals is ferroelectric.", "1/ε of titanates and KTaO₃ at room temperature, in r²SCAN+rVV10, PBEsol and the LDA: 5 values are off by a mean 46%, 61% and 32%, or with signs −43%, −61% and −12% (mark 20%). That misses. Scored again afterwards, with each polar cell's own permittivity: 5 values are off by a mean 36%, 42% and 32%, or with signs −33%, −41% and −12%.", "1/ε of rutile, titanates and BaZrO₃ under 50 K, in r²SCAN+rVV10, PBEsol and the LDA: 6 values are off by a mean 32%, 49% and 31%, or with signs −27%, −49% and −2.7% (mark 20%). That misses.", "1/ε between undoped oxides or their axes, in r²SCAN+rVV10, PBEsol and the LDA: 20 changes are off by 23%, 24% and 26% of their mean size (mark 50%); the sign is right in 20, 20 and 20 of 20 (mark 80%). That passes. Scored again afterwards, with each polar cell's own permittivity: 20 changes are off by 24%, 26% and 26% of their mean size; the sign is right in 20, 19 and 20 of 20.", "1/ε with doping or alloying, in rutile, perovskites and MgO, where Al in rutile has only a sign, in r²SCAN+rVV10, PBEsol and the LDA: 7 changes are off by 132%, 122% and 136% of their mean size (mark 50%); the sign is right in 8, 5 and 7 of 10 (mark 80%). That misses. Scored again afterwards, with each polar cell's own permittivity: 7 changes are off by 62%, 72% and 63% of their mean size; the sign is right in 8, 6 and 7 of 10.", "Whether a crystal, alloy or strained film is ferroelectric when cold, in r²SCAN+rVV10, PBEsol and the LDA: it's right in 17, 15 and 17 of 19 (mark 80%). That passes.", "SrTiO₃'s permittivity between ±1 MV/cm at room temperature, from a fit that is probably extrapolated, and which of two directions in rutile a field lowers more, in r²SCAN+rVV10, PBEsol and the LDA: 1 value is off by 39%, 54% and 17%, or with signs 39%, 54% and 17% (mark 30%); the sign is right in 1, 1 and 1 of 1 (mark 100%). That misses.", "Undoped oxides' soft modes at room temperature, in r²SCAN+rVV10, PBEsol and the LDA: 11 values are off by a mean 17%, 27% and 15%, or with signs −14%, −27% and −9% (mark 15%). That misses.", "Undoped oxides' lattice constants at room temperature, in r²SCAN+rVV10, PBEsol and the LDA: 12 values are off by a mean 0.2%, 0.3% and 1.2%, or with signs −0.2%, −0.3% and −1.2% (mark 0.5%). That passes.", "Undoped oxides' optical permittivity, which for the first method is PBEsol's on its structure, in r²SCAN+rVV10, PBEsol and the LDA: 7 values are off by a mean 15%, 16% and 15%, or with signs 15%, 16% and 15% (mark 10%). That misses.", "Undoped oxides' gaps, mostly optical ones, in HSE06, the dielectric-dependent hybrid, r²SCAN+rVV10, PBEsol and the LDA: 18 values are off by a mean 8%, 6%, 29%, 42% and 40%, or with signs −2.6%, 3.0%, −29%, −42% and −40% (mark 10%); 11 changes are off by 38%, 20%, 38%, 48% and 43% of their mean size (mark 50%); the sign is right in 10, 11, 10, 9 and 10 of 11 (mark 80%). That passes.", "A ferroelectric cell's permittivity is that of one frozen domain. So a dopant or strain that makes it more polar can lower it here, and yet raise it at room temperature, by bringing the Curie point nearer. No such permittivity has a check against measurements.", "A finer k-mesh moved a soft mode's force constant by up to 0.1 eV/Å² in rutile, anatase and SrTiO₃, which is about 3% of a permittivity of 100, and 30% of one of 1,000. Equivalent axes can differ by as much. Four cases were repeated whole on finer meshes, which moved their gaps by under 1%.", "In the first 63 repeats in Quantum ESPRESSO, with other potentials, PBEsol's 1/ε differed by a median 3%. Soft crystals differed more: KTaO₃'s permittivity was about 330 here and 2,500 there, and BaO's 109 and 75.", "A doped cell is one arrangement, and not an average over them. So the arrangement, and the cell's shape, can decide the sign of a change, and of a trend with the share.", "The learned potential slightly favours polar forms. Of the first 135 cells that were searched again from another seed, two ended lower, by 1 and 4 meV per formula unit. "], "doubts": ["Some of these results are doubtful; see the notes after them."], "static_permittivity_along_a_b_c": {"r²SCAN+rVV10": [56.1, 50.0, 51.4], "PBEsol": [68.8, 58.4, 58.6], "LDA": [61.8, 52.2, 56.8]}, "mean_static_permittivity": {"r²SCAN+rVV10": 52.5, "PBEsol": 61.9, "LDA": 56.9}, "principal_static_permittivities": {"r²SCAN+rVV10": [46.1, 54.0, 57.4], "PBEsol": [51.4, 62.3, 72.1], "LDA": [47.1, 58.6, 65.1]}, "optical_permittivity_along_a_b_c": {"PBEsol on the r²SCAN+rVV10 structure": [5.16, 5.17, 5.18], "PBEsol": [5.16, 5.18, 5.18], "LDA": [5.23, 5.25, 5.25]}, "along a (the most polarisable axis in PBEsol)": {"static_permittivity's_numerical_range": {"r²SCAN+rVV10": [53.5, 59.2], "PBEsol": [64.4, 74.4], "LDA": [58.4, 66.0]}, "permittivity_between_fields_of_±1_MV_per_cm": {"r²SCAN+rVV10": 55.3, "PBEsol": 66.2, "LDA": 60.7}, "polarisation_gained_in_each_field_uC_per_cm2": {"r²SCAN+rVV10": [4.67, 4.94], "PBEsol": [5.45, 6.09], "LDA": [5.1, 5.48]}, "energy_stored_in_each_field_J_per_cm3": {"r²SCAN+rVV10": [2.3, 2.47], "PBEsol": [2.62, 3.01], "LDA": [2.5, 2.73]}}, "soft_mode_along_a_b_c_per_cm": {"r²SCAN+rVV10": [73, 178, 163], "PBEsol": [66, 153, 154], "LDA": [69, 160, 161]}, "its_share_of_the_ions'_permittivity": {"r²SCAN+rVV10": [0.16, 0.1, 0.1], "PBEsol": [0.27, 0.15, 0.22], "LDA": [0.3, 0.13, 0.18]}, "the_cell's_lowest_and_highest_optical_vibration_per_cm": {"PBEsol": [64, 845]}, "gap_eV": {"r²SCAN+rVV10": 3.04, "PBEsol": 2.67, "LDA": 2.6, "HSE06": 4.19, "dielectric-dependent hybrid": 4.41}, "dielectric-dependent_hybrid's_share_of_exact_exchange": 0.193, "space_group": {"r²SCAN+rVV10": "P1, with a polar distortion", "PBEsol": "P1, with a polar distortion", "LDA": "P1, with a polar distortion"}, "a_b_c_A": {"r²SCAN+rVV10": [4.05, 4.051, 4.037], "PBEsol": [4.042, 4.044, 4.025], "LDA": [4.005, 4.009, 3.986]}, "angles_deg": {"r²SCAN+rVV10": [90.1, 90.1, 89.9], "PBEsol": [90.1, 90.1, 89.9], "LDA": [90.1, 90.1, 89.8]}, "volume_per_formula_unit_A3": {"r²SCAN+rVV10": 66.22, "PBEsol": 65.8, "LDA": 64.01}, "mean_polar_shift_of_Ti_along_a_b_c_A": {"r²SCAN+rVV10": [-0.053, -0.061, 0.059], "PBEsol": [-0.053, -0.062, 0.06], "LDA": [-0.043, -0.053, 0.05]}, "polarisation_of_the_ions'_shifts_by_formal_charges_uC_per_cm2": {"r²SCAN+rVV10": 8.6, "PBEsol": 8.8, "LDA": 7.5}, "mean_angle_at_the_anions_that_join_octahedra_deg": {"r²SCAN+rVV10": 169.7, "PBEsol": 168.1, "LDA": 167.5}, "what_explains_them_in_r²SCAN+rVV10": {"by_element": {"Ba": {"mean_bond_A": 2.859, "shortest_bond_A": 2.67, "coordination": 11.4, "largest_shift_A": 0.06, "mean_PBEsol_born_charge_along_a_b_c_e": [2.79, 2.74, 2.73]}, "Sr": {"mean_bond_A": 2.789, "shortest_bond_A": 2.615, "coordination": 10.9, "largest_shift_A": 0.14, "mean_PBEsol_born_charge_along_a_b_c_e": [2.56, 2.62, 2.56]}, "Ti": {"mean_bond_A": 1.95, "shortest_bond_A": 1.839, "coordination": 5.3, "largest_shift_A": 0.16, "mean_PBEsol_born_charge_along_a_b_c_e": [5.87, 5.88, 6.04]}, "Hf": {"mean_bond_A": 2.065, "shortest_bond_A": 2.022, "coordination": 6.0, "largest_shift_A": 0.05, "mean_PBEsol_born_charge_along_a_b_c_e": [6.15, 6.19, 6.18]}, "O": {"largest_shift_A": 0.38, "mean_PBEsol_born_charge_along_a_b_c_e": [-2.89, -2.9, -2.92]}}, "framework's_bonds": {"ideal": 48, "lost": 0, "new": 0}, "valence_edge": {"over_the_mean_potential_at_the_oxygen_cores_eV": 121.88, "elements'_shares": {"O": 0.97}}, "conduction_edge": {"over_the_mean_potential_at_the_oxygen_cores_eV": 124.92, "elements'_shares": {"Ti": 0.83, "O": 0.08, "Hf": 0.07}}}, "changes": {"from": "perovskite BaTiO₃, stress-free", "1000 over the mean static permittivity": {"r²SCAN+rVV10": -1.4, "PBEsol": -1.8, "LDA": 6.4, "methods_agree_on_the_sign": "no"}, "the permittivity between fields of ±1 MV/cm along the most polarisable axis": {"r²SCAN+rVV10": 1.9, "PBEsol": -0.2, "LDA": -198.3, "methods_agree_on_the_sign": "no"}, "the gap, in eV": {"r²SCAN+rVV10": 0.29, "PBEsol": 0.35, "LDA": 0.47, "HSE06": 0.32, "dielectric-dependent hybrid": 0.53, "methods_agree_on_the_sign": "yes"}}, "r²SCAN+rVV10_structure": {"cell_A": [[8.099, 0.009, -0.005], [0.009, 8.101, -0.005], [-0.005, -0.005, 8.073]], "fractional_positions": {"Ba": "0.0032 0.0066 0.0020; 0.0066 0.0051 0.5018; 0.0014 0.4959 0.0019; 0.4945 0.0015 0.5024", "Sr": "0.0063 0.4922 0.5011; 0.4914 0.0022 0.0016; 0.4932 0.4919 0.0020; 0.4922 0.4876 0.5025", "Ti": "0.2412 0.2531 0.2609; 0.2537 0.2410 0.7620; 0.2532 0.7321 0.7508; 0.7316 0.2509 0.2493", "Hf": "0.2527 0.7481 0.2495; 0.7489 0.2525 0.7493; 0.7483 0.7474 0.2507; 0.7478 0.7485 0.7507", "O": "0.2626 0.2562 0.9936; 0.0131 0.2603 0.2475; 0.2511 0.0087 0.2440; 0.2503 0.2573 0.4933; 0.0085 0.2651 0.7479; 0.2469 0.0132 0.7521; 0.2291 0.7482 0.9914; 0.0016 0.7348 0.2772; 0.2686 0.4928 0.2489; 0.2752 0.7477 0.5059; 0.0071 0.7388 0.7244; 0.2621 0.5050 0.7454; 0.7419 0.2308 0.0065; 0.5046 0.2450 0.2519; 0.7571 0.0080 0.2685; 0.7549 0.2762 0.4923; 0.4924 0.2514 0.7417; 0.7536 0.0015 0.7312; 0.7744 0.7698 0.0005; 0.5000 0.7591 0.2144; 0.7393 0.4908 0.2278; 0.7171 0.7205 0.5003; 0.4899 0.7621 0.7778; 0.7324 0.5001 0.7771"}}, "notes_on_the_results": {"doubts": ["In r²SCAN+rVV10, PBEsol and the LDA the cell is polar, so its permittivity may be a frozen ferroelectric's, and far from that at room temperature."]}, "run_times": ["a search with the learned potential PET-MAD, 3 runs (20 to 40 atoms): 61 to 520 s each on 16 vCPUs (AMD EPYC, Intel Xeon).", "PBEsol relaxation in VASP, 4 runs (40 atoms): 291 to 824 s each on 32 vCPUs (AMD EPYC).", "PBEsol forces on displaced atoms in VASP, 13 runs (40 atoms): 1,507 to 2,451 s each on 32 vCPUs (AMD EPYC, Intel Xeon).", "r²SCAN+rVV10 relaxation in VASP (40 atoms): 2,100 s on 32 vCPUs (AMD EPYC).", "PBEsol permittivity and Born charges by perturbation theory in VASP, 2 runs (40 atoms): 1,289 to 2,157 s each on 32 vCPUs (AMD EPYC, Intel Xeon).", "r²SCAN+rVV10 forces on displaced atoms in VASP, 10 runs (40 atoms): 771 to 1,573 s each on 32 vCPUs (AMD EPYC, Intel Xeon).", "r²SCAN+rVV10 relaxation under constant forces in VASP, 2 runs (40 atoms): 1,319 to 1,434 s each on 32 vCPUs (AMD EPYC).", "r²SCAN+rVV10 levels on a fine mesh in VASP (40 atoms): 757 s on 32 vCPUs (Intel Xeon).", "PBEsol relaxation under constant forces in VASP, 2 runs (40 atoms): 446 to 515 s each on 32 vCPUs (AMD EPYC, Intel Xeon).", "PBEsol levels on a fine mesh in VASP, 2 runs (40 atoms): 492 to 599 s each on 32 vCPUs (AMD EPYC, Intel Xeon).", "LDA relaxation in VASP (40 atoms): 508 s on 32 vCPUs (AMD EPYC).", "LDA forces on displaced atoms in VASP, 4 runs (40 atoms): 550 to 1,648 s each on 32 vCPUs (AMD EPYC, Intel Xeon).", "LDA permittivity and Born charges by perturbation theory in VASP (40 atoms): 1,398 s on 32 vCPUs (AMD EPYC).", "LDA relaxation under constant forces in VASP, 2 runs (40 atoms): 317 to 357 s each on 32 vCPUs (AMD EPYC, Intel Xeon).", "LDA levels on a fine mesh in VASP (40 atoms): 483 s on 32 vCPUs (AMD EPYC).", "HSE06 single point in VASP, 3 runs (20 to 40 atoms): 410 to 1,317 s each on 32 vCPUs (AMD EPYC).", "dielectric-dependent hybrid single point in VASP (40 atoms): 1,593 s on 32 vCPUs (AMD EPYC).", "PBEsol relaxation in VASP, 6 runs (20 atoms): 121 to 265 s each on 16 vCPUs (AMD EPYC, Intel Xeon).", "PBEsol forces on displaced atoms in VASP, 4 runs (20 atoms): 451 to 845 s each on 16 vCPUs (AMD EPYC, Intel Xeon).", "r²SCAN+rVV10 relaxation in VASP, 2 runs (20 atoms): 628 to 967 s each on 16 vCPUs (AMD EPYC).", "PBEsol permittivity and Born charges by perturbation theory in VASP, 2 runs (20 atoms): 544 to 1,120 s each on 16 vCPUs (AMD EPYC, Intel Xeon).", "r²SCAN+rVV10 forces on displaced atoms in VASP, 4 runs (20 atoms): 690 to 859 s each on 16 vCPUs (AMD EPYC).", "LDA relaxation in VASP, 2 runs (20 atoms): 174 to 301 s each on 16 vCPUs (AMD EPYC, Intel Xeon).", "LDA forces on displaced atoms in VASP, 4 runs (20 atoms): 120 to 584 s each on 16 vCPUs (AMD EPYC).", "PBEsol levels on a fine mesh in VASP, 2 runs (20 atoms): 229 to 291 s each on 16 vCPUs (AMD EPYC)."]}